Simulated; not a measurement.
{"formula": "LuCuO2", "space_group": "R-3m", "property": "Seebeck coefficient against doping and temperature", "of": {"carriers": "electrons"}, "method": {"name": "Boltzmann equation at a constant relaxation time, on r²SCAN's bands with spin–orbit coupling", "program": "The DFT code and BoltzTraP2 26.3.1", "known_error": "In our only tests with gaps over 1 eV in r²SCAN, on three oxides and TiCoSb, whose gaps reach 2.2 eV, it fell short of all 14 measured coefficients, typically by a third."}, "notes": ["BoltzTraP2 interpolated the bands from 386 k-points that symmetry leaves distinct, and misses further points near the edges by about 1 meV.", "Each mass is that of one parabolic band with as many electrons and the same conductivity or Seebeck coefficient.", "The values without an axis are for grains of all orientations side by side.", "While one sign of carrier conducts, the coefficient depends on how the relaxation time changes with energy, and not on its length. The second set of values has scattering in proportion to the density of states, which in doped crystals missed measurements by more, nearly always falling short, and sometimes had the wrong sign.", "Doping only moves the Fermi level in the static crystal's bands, which is crude at 10²¹ per cm³. Phonon drag and polarons are left out, and whether the crystal can be so doped or so heated isn't calculated.", "The remaining notes are on the crystal's structure and ground state.", "r²SCAN binds monovalent Cu in oxides too weakly against divalent Cu and the metal, by about 0.1 eV for each Cu atom in our test against measurement. So it makes Cu₂O unstable against CuO and Cu, though the real one is stable.", "r²SCAN puts Cu's and Ag's filled d levels too high, so such a compound's gap is typically 0.8 to 1.5 eV too narrow, and can close."], "caution": "Some of these results are doubtful; see the notes after them.", "structure": {"cell": {"a": 3.427, "c": 17.074}, "sites": [["Lu", "3a", 0, 0, 0], ["Cu", "3b", 0, 0, 0.5], ["O", "6c", 0, 0, 0.3937]], "relaxed_in": "r²SCAN", "starting_structure": "a calculated one, made by putting other elements into a structure from the Materials Project or the Crystallography Open Database and relaxing it with the learned potential PET-OMat"}, "values": {"net_doping_per_cm3": [1e+18, 1e+19, 1e+20, 1e+21], "seebeck_coefficient_microvolt_per_K": {"300 K": [-452, -258, -99, -56], "600 K": [-565, -370, -196, -104], "900 K": [-657, -460, -277, -144]}, "seebeck_coefficient_with_scattering_by_density_of_states_microvolt_per_K": {"300 K": [-399, -209, -59, -15], "600 K": [-488, -291, -111, -19], "900 K": [-547, -349, -161, -36]}, "seebeck_coefficient_by_axis_microvolt_per_K": {"a": {"300 K": [-451, -258, -99, -60], "600 K": [-570, -374, -203, -110], "900 K": [-667, -470, -287, -150]}, "c": {"300 K": [-452, -259, -99, -51], "600 K": [-560, -365, -189, -96], "900 K": [-646, -449, -265, -135]}}, "conductivity_over_relaxation_time_1e18_per_ohm_m_s": {"300 K": [0.04, 0.39, 3.8, 33], "600 K": [0.037, 0.37, 3.6, 32], "900 K": [0.035, 0.35, 3.4, 30]}, "conductivity_over_relaxation_time_by_axis_1e18_per_ohm_m_s": {"a": {"300 K": [0.031, 0.3, 2.9, 29], "600 K": [0.029, 0.29, 2.8, 28], "900 K": [0.028, 0.28, 2.7, 26]}, "c": {"300 K": [0.058, 0.58, 5.6, 42], "600 K": [0.054, 0.54, 5.2, 41], "900 K": [0.048, 0.48, 4.7, 38]}}, "fermi_level_above_the_conduction_band_bottom_eV": {"300 K": [-0.07, -0.01, 0.1, 0.32], "600 K": [-0.2, -0.08, 0.07, 0.3], "900 K": [-0.36, -0.18, 0.01, 0.27]}, "conductivity_mass_in_electron_masses": {"300 K": [0.71, 0.71, 0.75, 0.85], "600 K": [0.75, 0.75, 0.78, 0.88], "900 K": [0.81, 0.82, 0.83, 0.95]}, "seebeck_mass_in_electron_masses": {"300 K": [0.72, 0.73, 0.77, 1.9], "600 K": [0.87, 0.88, 1.0, 1.9], "900 K": [1.2, 1.2, 1.3, 1.9]}, "highest_power_factor_over_relaxation_time_1e10_W_per_m_K2_s": {"300 K": 11, "600 K": 35, "900 K": 61}, "doping_at_that_power_factor_per_cm3": {"300 K": 1e+21, "600 K": 1e+21, "900 K": 1e+21}, "seebeck_coefficient_at_that_power_factor_microvolt_per_K": {"300 K": -57, "600 K": -104, "900 K": -144}, "with_a_coefficient_of_at_least_100_microvolt_per_K": {"highest_power_factor_over_relaxation_time_1e10_W_per_m_K2_s": {"300 K": 3.7}, "doping_at_that_power_factor_per_cm3": {"300 K": 7e+19}, "seebeck_coefficient_at_that_power_factor_microvolt_per_K": {"300 K": -122}}, "gap_of_these_bands_eV": 2.72}, "ground_state": {"method": "r²SCAN", "program": "dft", "energy_above_hull_meV_per_atom": 31, "magnetic_order": "none"}, "notes_on_the_results": {"notes": ["The bands have a gap of 2.72 eV, against a gap of 2.75 eV without spin–orbit coupling.", "Within 0.3 eV of their bottom, the conduction bands have minima at Γ (one valley) and at the zone-boundary point k = (0.5, 0, 0.5) (3 valleys, 0.22 eV higher). Here k is in the reciprocal axes of the conventional cell. Valleys with a barrier of under 15 meV between them count as one.", "The highest power factor is sought among the dopings of 10¹⁷ to 10²¹ per cm³ that give the coefficient the carriers' own sign, and leave the Fermi level within 0.5 eV of the gap. At 600 and 900 K it is still rising at one of those limits. At 300 K its coefficient is under 100 μV/K in size, so the carriers' own conduction of heat would leave a poor thermoelectric."]}, "run_times": {"this_property": ["r²SCAN+SOC single point with band energies, 2 runs (4 atoms, 196 k-points): 14 s (bands at 98 k-points) and 14 s (bands at 83 k-points) on 4 vCPUs (AMD EPYC).", "r²SCAN+SOC single point with band energies (4 atoms, 196 k-points, bands at 241 k-points): 10 s on 16 vCPUs (AMD EPYC).", "BoltzTraP2, band interpolation and Boltzmann transport (4 atoms, 5 bands, 386 irreducible k-points): 13 s on 4 vCPUs (AMD EPYC).", "BoltzTraP2, band interpolation and search for valleys (4 atoms, 5 bands, 386 irreducible k-points): 8 s on 4 vCPUs (AMD EPYC).", "Together these used 5.9 vCPU-minutes."]}}